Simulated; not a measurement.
{"formula": "NiCO3", "space_group": "Pnma", "property": "altermagnetism and spin splitting", "method": {"name": "r²SCAN+U (U = 2.4 eV on Ni)", "program": "dft", "known_error": "Its classing of a given order agreed with a second analysis for all 137 antiferromagnets in our tests, and r²SCAN overstated the largest splitting by 40% in the one metal that we set against photoemission (Yang et al., arXiv:2405.12575)."}, "notes": ["The remaining notes are on the crystal's structure and ground state.", "In our tests on oxides of divalent Mn or Ni, the gap in r²SCAN with a U was mostly too narrow, by up to 1.8 eV.", "r²SCAN+U can choose the wrong magnetic order, or give one to a crystal that really has none."], "values": {"is_altermagnet": true, "largest_spin_moment_within_a_sphere_μB": 1.72, "wave_type": "d", "mean_splitting_in_the_top_1_eV_of_filled_states_eV": 0.028, "mean_splitting_in_the_bottom_1_eV_of_empty_states_eV": 0.006, "largest_splitting_in_those_filled_states_eV": 0.134, "is_clearly_below_other_sorts_of_order": true, "best_other_order_less_best_altermagnet_meV_per_magnetic_atom": 1.6}, "measured": ["Measured on NiCO3 (R-3c): ordered moment 1.9 μB (for Ni, at 4.5 K, by neutron diffraction, on a powder)."], "structure": {"cell": {"a": 5.804, "b": 7.394, "c": 4.357}, "sites": [["Ni", "4a", 0, 0, 0], ["C", "4c", 0.1335, 0.25, 0.4972], ["O", "4c", 0.0512, 0.25, 0.2249], ["O", "8d", 0.1808, 0.0995, 0.6317]], "relaxed_in": "r²SCAN+U (U = 2.4 eV on Ni)", "starting_structure": "a calculated one from the Open Quantum Materials Database"}, "ground_state": {"method": "r²SCAN+U", "program": "dft", "energy_above_hull_meV_per_atom": 56, "magnetic_order": "antiferromagnetic"}, "notes_on_the_results": {"notes": ["In the calculated order, spins are parallel out to 3.63 Å, and opposed in all of the Ni–Ni pairs at 3.70 Å and in none at 4.36 Å. The real crystal's pattern can be another.", "It is an altermagnet, of d-wave type. No translation or inversion takes one spin's atoms to the other's, but a twofold screw rotation does. So the two spins' bands are split, with a sign that changes across two surfaces through Γ. Of the orders that were searched, the best that isn't an altermagnet lies 1.6 meV per Ni higher. That compares the best order of each sort on the structure and k-points of the search's rougher runs, and so leaves out what each gains by relaxing. An order that alternates from cell to cell is no altermagnet. For each of the 7 distinct ways to double the cell, the one that is most like this order was also run, with no atom moved from this order's own relaxed structure. The lowest of those, which alternates across the (010) planes, lies 8.9 meV per Ni higher. The energy that is given for the best other order counts the lowest of the doubled cells too.", "The splittings leave out spin–orbit coupling, and are between each band and the same band of the other spin at its k-point. A mean splitting is over a mesh of 1,009 k-points that is skewed to keep off the planes where symmetry allows no splitting. The largest splitting found in the top 1 eV of the filled states is 0.13 eV, between −0.66 and −0.53 eV from the valence top, at a point near k = (0.14, 0.14, 0.3). Bands are paired in order of energy, which understates a splitting where they cross. Here k is in the reciprocal axes of the conventional cell.", "The remaining notes are on the crystal's structure and ground state.", "The crystal lies 56 meV per atom above another structure of this formula, a measured one (COD 9007712) in space group R-3c."]}, "run_times": {"this_property": ["r²SCAN+U single point with band energies, 2 runs (20 atoms, 200 k-points, bands at 252 k-points, spin-polarised): 25 to 36 s each on 16 vCPUs (AMD EPYC).", "r²SCAN+U single point, 8 runs (spin-polarised): from 13 s (20 atoms, 128 k-points) to 28 s (40 atoms, 64 k-points) on 16 vCPUs (AMD EPYC), summing to 3.0 min.", "Together these used 63 vCPU-minutes."]}}